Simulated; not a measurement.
{"step": "Al(Me-amd)(CH3)2* → Al(Me-amd)(CH3)* + CH3*", "abbreviations": {"Me-amd": "N,N'-dimethylacetamidinate, C4H9N2"}, "face": "IrAl(110)", "about": "Part of a network of reactions for the thermal atomic layer deposition of IrAl on itself. The slab was cut from the crystal at rev-vdW-DF2's lattice (a = 3.006 Å), and is 6.5 Å thick, with its lowest 50% of atoms held and Al and Ir outermost. In rev-vdW-DF2 it had the lowest surface energy, by only 1 to 3%, of 8 endings of 5 low-index faces that aren't polar, each in its smallest cell, at chemical potentials midway between those of the film's equilibria with its two neighbouring solids. In rev-vdW-DF2's tests of this slab with Cl, CO and an adatom, a finer k-mesh than the energies' moved an energy of adsorption by up to 0.04 eV (2.2%), a wider cell (where the site was the same) by 0.02 eV (1.0%), and more held layers by 0.08 eV (4.1%), where the percentages are of those energies' mean size.", "method": "Plane-wave PAW DFT in our DFT code. rev-vdW-DF2 made the structures and vibrations, from starts that learned potentials proposed, and r²SCAN+rVV10, optB88-vdW and RPBE are single points on those structures. optB88-vdW is close kin to rev-vdW-DF2, so their agreement shows little, and RPBE has no dispersion, so it binds large fragments too weakly. A star marks what is adsorbed. Each fragment is alone in its cell on a clean face, where a film that grows is crowded and rough. Energies are electronic, with no zero-point energy unless they say so. The slab is Al32Ir32, with its lowest 32 atoms held, in a cell of 1.02 nm² by 25 Å, with a dipole correction. Its k-mesh is 2×2 shifted for structures and 3×3 for energies, which are extrapolated from a Gaussian smearing of 0.2 eV. Each energy had a search for lower electronic states. rev-vdW-DF2's also tested for a magnet, and the other methods have spin only where it found one. Wavenumbers are with the slab held still, so by the reduced mass the stretch of a bond to one of its atoms is too low, by up to about half where that atom is much the lighter. Reactants and products are each at their lowest found, and apart, from runs that aren't among those timed here. Free molecules and solids were relaxed in rev-vdW-DF2 too, in cells and meshes of their own, and each method has one cutoff for them and the slab. Atoms count as bonded within 1.22 times the sum of their covalent radii plus 0.1 Å, and hollows of different stacking aren't told apart.", "search": "The learned potential PET-MAD began 18 scans and 40 guesses with the bonds half made, and refined the lowest, which it also tried at 24 other places. Another learned potential climbed from 32 copies of the lowest tops. DFT tried 3 of the lowest paths, and a lower one may exist. Moves between sites and conformers are taken to be faster than the step. One calculator jumped between all these structures, which is the likely cause of any warning on its trajectory's energy.", "known_errors": ["Against 15 barriers of small molecules on Ru, Rh, Ir and NiAl, derived from measurements (three are those of functionals that match molecular beams, one of them RPBE), the mean absolute error was 0.41 eV (46% of the mean size) in rev-vdW-DF2, 0.50 (55%) in r²SCAN+rVV10, 0.35 (39%) in optB88-vdW and 0.16 (18%) in RPBE. On average rev-vdW-DF2 put the 7 from the gas 0.56 eV (77%) too low, the 5 splittings on the surface 0.29 eV (31%) too low and the 3 recombinations 0.28 eV (22%) too high. In rev-vdW-DF2, 29 differences between them of over 0.2 eV (0.87 on average) were 58% off, and 86% had the right sign. So rev-vdW-DF2 missed our pass mark (0.2 eV and 25%, with differences under 50% off and 85% right in sign). RPBE met it. Trends between faces are barely tested. No measured case had a halogen, a precursor or a large ligand, or was on Mo or a silicide.", "In all 26 whole reactions that were checked against tabulated enthalpies (of metal halides, carbonyls and RuO₄), all four methods put the way from the gaseous precursor to the film too far uphill, by a mean 1.6 to 1.9 eV a molecule (47% to 57% of the mean size). Their spread doesn't show this error, and how it's shared among the steps is unknown.", "A random 162 steps were searched again on PET-MAD alone, about three times as hard and from another seed. In rev-vdW-DF2 its top was over 0.1 eV lower (about 14% of a typical barrier) in 24, and that much higher in 11. Only 10 of the lower ones were converged saddles that lead to the products, and those were at most 0.5 eV lower.", "As a test of the program alone, VASP made r²SCAN+rVV10 single points on the same structures for 1099 steps of smaller fragments without spin. Its barriers differed from our DFT code's by a mean 0.004 eV (0.6% of their mean size), and by at most 0.03."], "outcome": "The top is a saddle that was converged on DFT's forces, with a negative curvature along its mode. DFT relaxations from its two sides gave the structures before and after it. Those could stop at 0.05 eV/Å, so either may be a shelf and no true minimum.", "top_above_the_reactants_eV": {"r²SCAN+rVV10": 0.29, "optB88-vdW": 0.5, "RPBE": 0.82}, "top_above_the_free_molecule_eV": {"r²SCAN+rVV10": -1.96, "optB88-vdW": -1.5, "RPBE": 0.66, "signs": "differ, but only by RPBE's"}, "reaction_energy_eV": {"rev-vdW-DF2": -0.41, "r²SCAN+rVV10": -0.38, "optB88-vdW": -0.43, "RPBE": -0.62, "range": "0.24 eV, 52% of their mean size (0.05 eV without RPBE)", "signs": "agree"}, "rates": {"about": "By transition-state theory, at kT/h over the highest in free energy of the top and the two sides, with no tunnelling, diffusion or count of equivalent paths. Where two fragments meet, a constant is per site, and is to be multiplied by both coverages. The adsorbate's atoms vibrate harmonically on a rigid slab, with imaginary modes and those under 50 cm⁻¹ raised to that, which understates the entropy of what is loosely bound.", "°C": [200, 300, 400], "forward": {"rev-vdW-DF2_zero_point_change_to_the_top_eV": -0.05, "rev-vdW-DF2_prefactor_over_the_top_at_300_°C_per_s": "2.6e+12", "log10_rate_constant_per_s": {"rev-vdW-DF2": [8.7, 9.4, 9.9], "r²SCAN+rVV10": [9.8, 10.3, 10.6], "optB88-vdW": [7.6, 8.4, 9.0], "RPBE": [4.2, 5.7, 6.7], "range": [5.6, 4.6, 3.9], "range_without_RPBE": [2.2, 1.9, 1.6]}}, "backward": {"rev-vdW-DF2_zero_point_change_to_the_top_eV": -0.01, "rev-vdW-DF2_prefactor_over_the_top_at_300_°C_per_s": "2.6e+10", "log10_rate_constant_per_s": {"rev-vdW-DF2": [2.0, 3.4, 4.4], "r²SCAN+rVV10": [3.4, 4.6, 5.4], "optB88-vdW": [0.6, 2.3, 3.5], "RPBE": [-4.8, -2.2, -0.4], "range": [8.2, 6.8, 5.8], "range_without_RPBE": [2.8, 2.3, 1.9]}}, "from_the_gas": {"about": "Of an ideal gas that is trapped at every collision, and then either leaves or takes this step, on 15 sites a nm².", "collisions_per_site_and_s_at_10_Pa": [6800.0, 6200.0, 5700.0], "log10_chance_per_collision": {"rev-vdW-DF2": [0.0, 0.0, 0.0], "r²SCAN+rVV10": [0.0, 0.0, 0.0], "optB88-vdW": [0.0, 0.0, 0.0], "RPBE": [-16.2, -14.9, -13.9], "range": [16.2, 14.9, 13.9], "range_without_RPBE": [0.0, 0.0, 0.0]}}}, "in_rev-vdW-DF2": {"apart": {"Al(Me-amd)(CH3)2*": "Al to 2 Al and 2 Ir; C to 1 Ir; N to 1 Al (×2)", "Al(Me-amd)(CH3)*": "Al to 1 Al and 1 Ir; N to 1 Al", "CH3*": "C to 1 Ir"}, "along_the_path": {"before": {"eV_against_the_top_on_the_structures_mesh": -0.44, "parting_Al1–C2_Å": 2.43, "bonded": "Al to 2 Al and 2 Ir; C to 1 Ir; N to 1 Al (×2)"}, "top": {"eV_against_the_top_on_the_structures_mesh": 0.0, "parting_Al1–C2_Å": 2.96, "bonded": "Al to 2 Al and 1 Ir; C to 1 Ir; N to 1 Al and 1 Ir; N to 1 Al"}, "after": {"eV_against_the_top_on_the_structures_mesh": -0.06, "parting_Al1–C2_Å": 3.67, "bonded": "Al to 2 Al and 1 Ir; C to 1 Ir (×2); N to 1 Al and 1 Ir; N to 1 Al"}}, "at_the_top": {"bonds_to_the_slab_Å": {"Al1–Ir(s)": [2.37], "Al1–Al(s)": [2.84, 3.15], "C2–Ir(s)": [2.19], "N14–Al(s)": [2.12], "N14–Ir(s)": [2.3], "N20–Al(s)": [2.16]}, "own_bonds_Å": {"Al1–C6": 1.97, "C10–N14": 1.48, "N14–C15": 1.37, "C15–C16": 1.51, "Al1–N20": 2.0, "C15–N20": 1.4, "N20–C21": 1.48}, "bader_charge_e": 0.0, "bader_charges_e": {"Al1": 2.15, "C2": -0.21, "C6": -0.71, "C10": 0.29, "N14": -1.24, "C15": 0.78, "C16": 0.03, "N20": -1.44, "C21": 0.29}, "work_function_eV": {"clean": 5.22, "with_it": 3.78}, "d_band_centre_of_the_bonded_atoms_when_clean_eV": -1.69, "largest_move_of_a_slab_atom_Å": 0.21, "wavenumbers_cm-1": "19i 47 91 92 97 111 125 130 142 161 179 193 211 237 243 262 286 299 324 364 396 418 466 492 512 572 618 638 662 724 750 756 914 985 1005 1070 1083 1088 1094 1133 1167 1228 1264 1323 1349 1383 1389 1392 1394 1399 1402 1411 1424 1434 1436 1448 1471 2823 2889 2905 2907 2909 2922 2948 2967 2972 2993 3007 3010 3035 3057 3074", "structure_Å": "Al1 0.00 0.00 2.06; C2 -0.57 -2.90 2.02; H3 -0.58 -2.02 2.70; H4 0.41 -3.37 2.22; H5 -1.35 -3.57 2.42; C6 0.69 0.11 3.90; H7 1.57 -0.53 4.02; H8 -0.05 -0.16 4.67; H9 1.02 1.15 4.09; C10 -1.21 3.76 2.55; H11 -2.14 4.33 2.68; H12 -0.82 3.46 3.54; H13 -0.47 4.42 2.07; N14 -1.37 2.54 1.73; C15 -2.30 1.65 2.19; C16 -3.36 2.08 3.17; H17 -2.97 1.99 4.21; H18 -4.25 1.45 3.09; H19 -3.67 3.12 3.00; N20 -1.98 0.29 2.10; C21 -2.88 -0.62 2.83; H22 -3.92 -0.49 2.51; H23 -2.60 -1.65 2.59; H24 -2.80 -0.47 3.92; Al(s) -1.93 -0.06 -0.03; Al(s) -0.08 2.42 0.05; Ir(s) 0.78 0.00 -0.18; Ir(s) -0.99 -2.48 -0.09; Ir(s) -2.76 2.57 -0.10"}}, "notes": ["No barrier was sought between the gas and its adsorbed state."], "run_times": ["a search for a fragment's poses with the learned potential PET-MAD (88 atoms): 625 s on 16 vCPUs (AMD EPYC).", "a search for a step's saddles with the learned potential PET-MAD (88 atoms): 2,194 s on 16 vCPUs (Intel Xeon).", "rev-vdW-DF2 search for a saddle and its ends in our DFT code, with the learned potential PET-MAD choosing the steps, 2 runs (88 atoms): 280 to 389 s each on 16 vCPUs (AMD EPYC).", "rev-vdW-DF2 relaxation of a slab in our DFT code (64 atoms): 18 s on 16 vCPUs (AMD EPYC).", "rev-vdW-DF2 single point on a slab in our DFT code, with a search for lower electronic states, 3 runs (64 to 88 atoms): 13 to 340 s each on 16 vCPUs (AMD EPYC, Intel Xeon).", "r²SCAN+rVV10 single point on a slab in our DFT code, with a search for lower electronic states, 2 runs (64 to 88 atoms): 79 to 158 s each on 16 vCPUs (AMD EPYC, Intel Xeon).", "optB88-vdW single point on a slab in our DFT code, with a search for lower electronic states, 2 runs (64 to 88 atoms): 30 to 114 s each on 16 vCPUs (AMD EPYC, Intel Xeon).", "RPBE single point on a slab in our DFT code, with a search for lower electronic states, 2 runs (64 to 88 atoms): 19 to 43 s each on 16 vCPUs (AMD EPYC, Intel Xeon).", "searches for saddles and their ends with a learned potential, and not DFT (88 atoms): 28 s on one shared H100.", "rev-vdW-DF2 force constants of an adsorbate by finite differences in our DFT code, 4 runs (88 atoms): 385 to 2,483 s each on 16 vCPUs (AMD EPYC, Intel Xeon)."]}